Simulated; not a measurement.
{"material": "amorphous SiO₂/largely crystalline HfO₂ with an oxide layer of 75% Ti and 25% Mg", "family": "dipole layers between amorphous silica and largely crystalline hafnia", "design": {"dopant": "Mg", "codopant": "Ti", "share": 75}, "added_cations_1e14_per_cm2": {"Mg": 1.81, "Ti": 5.44}, "method": "Learned potentials made this structure. NEP89 quenched the two films, and PET-MAD relaxed them, and then, with every mass set to 25 u, melted the middle of the stack at 5000 K, held it at 3200 K for 4.5 ps, cooled it to 1400 K in 9 ps and then to 100 K, and relaxed it. r²SCAN at 500 eV (PAW, Γ point, dipole correction) then relaxed it for up to 12 steps, towards 0.12 eV/Å. Atoms tagged 0 stayed where the potentials put them, and those tagged 2 moved as one body. The undoped stacks' and crystalline oxides' values were calculated beforehand in the DFT code, with the same PAW files. A threshold shift is the vacuum step of a blank, which is the same stack with a layer of HfO₂, less this stack's.", "check_against_measurements": "This method missed its check: for six elements, differences between mean shifts were 0.32 V off, where 0.25 was allowed and predicting no change gives 0.44. That supports a large change's direction, and not its size. The other quantities are unchecked. Measured with Ti alone, in other stacks: about +0.25 V for 1 nm of its oxide (Maeng et al., Applied Physics Letters 96, 082905, 2010).", "limits": "There is no silicon channel, gate metal or fixed charge, and the layer was put at the interface by hand. The potentials have no explicit long-range electrostatics. PET-MAD's energies favour large dipoles more than r²SCAN's do, so it probably exaggerates differences between layers. The slab's free faces can set its gap. The melt's height is fixed by an assumed volume for each oxide, which the added thickness mostly repeats.", "note": "This is one small glass. Its step scatters from glass to glass by 0.6 to 1.2 V, depending on the layer, so only the mean of many is a prediction. A state's shares are as the DFT code divides it among the atoms, and another division would give other shares.", "zero_of_the_shifts": "The blank only adds HfO₂ to HfO₂, which should shift nothing, yet its vacuum step lies 0.26 ± 0.05 V from that of the stack with no layer, for an unknown cause. So the zero of these shifts is unsure by about that much, and those from the blank were mostly more negative than the measured ones. This layer's mean shift is negative from the blank and positive from the stack with no layer, so the calculation doesn't show which way it moves a threshold.", "threshold_shift_of_all_cells_V": {"mean": -0.209, "standard_error": 0.064, "cells": 125, "mean_from_the_stack_with_no_layer": 0.057}, "r2SCAN": {"vacuum_step_hafnia_less_silica_eV": -1.504, "slab_gap_eV": 3.232, "highest_filled_state_shares": {"O": 0.93, "Si": 0.04, "Hf": 0.0, "Mg": 0.01, "Ti": 0.02}, "lowest_empty_state_shares": {"O": 0.21, "Si": 0.01, "Hf": 0.04, "Mg": 0.0, "Ti": 0.74}, "threshold_shift_V": 0.413, "largest_force_left_eV_per_angstrom": 0.068, "dopants": {"Mg": {"effective_coordination_number": 3.73, "oxygen_bond_angstrom": 1.983, "share_of_its_oxygens_on_Si": 0.5, "share_of_its_oxygens_on_Hf": 0.5}, "Ti": {"effective_coordination_number": 4.29, "oxygen_bond_angstrom": 1.854, "share_of_its_oxygens_on_Si": 0.41, "share_of_its_oxygens_on_Hf": 0.59}}, "Si_O_Si_bridges": 40, "oxygens_on_one_Si": 16, "O_O_bonds": 0}, "structure_from_the_learned_potentials": {"cell_angstrom": [10.5, 10.5, 29.0], "elements": "O O O Si O O Si Si O O O O O O Si O O Si Si O O O Si O O Si Si Si Si O O O Si Si O O O O O O O O O Si O Si O O O O O O Si Si Si O Si O Si O Si O O Si O Si Si O O O O O O O Hf Hf O O O Hf O O O Hf O Hf Hf O O O O Hf O Hf O O Hf O Hf O Hf O O Hf O Hf O O O O O O Hf O O O O Hf Hf Hf O O O O O Hf O Hf O O O Hf Hf Hf O O Hf O Hf O O O O O O O O O O O Mg O Ti Ti O Ti Ti O O Ti O Ti O O O Mg", "tags": "0101010001001100011110011111000000101000011100110011001110000000111100112121111221111222211111112111122221221222211122112221111212112112212211211111111111111111111111", "positions_angstrom": [[1.491, 1.993, 8.908], [2.365, 4.395, 10.231], [9.067, 2.102, 5.403], [10.437, 7.426, 16.097], [9.126, 8.83, 7.56], [2.733, 7.123, 10.253], [10.117, 4.784, 8.284], [3.852, 3.66, 6.572], [1.049, 8.034, 7.627], [8.237, 1.451, 12.524], [8.272, 7.332, 5.56], [5.706, 0.946, 8.13], [7.308, 1.96, 10.016], [0.354, 10.161, 9.094], [5.2, 6.271, 7.186], [8.322, 10.027, 5.365], [3.523, 3.583, 8.132], [0.654, 1.002, 9.92], [2.95, 5.675, 11.034], [8.281, 3.863, 11.395], [6.352, 7.886, 16.536], [2.605, 4.09, 5.659], [10.39, 8.672, 8.563], [1.59, 0.748, 11.255], [9.128, 6.448, 11.794], [8.443, 2.266, 11.142], [6.216, 9.136, 10.701], [9.492, 4.944, 11.368], [1.323, 4.971, 6.034], [8.034, 4.657, 5.756], [4.728, 7.453, 6.18], [4.507, 6.543, 8.634], [7.152, 0.854, 8.881], [3.943, 8.838, 6.476], [4.683, 8.876, 10.24], [4.949, 4.838, 6.482], [10.102, 4.853, 9.863], [9.481, 3.463, 7.58], [6.614, 1.457, 5.684], [8.233, 0.871, 7.662], [0.058, 4.29, 5.294], [7.128, 9.863, 9.58], [8.638, 4.792, 15.057], [3.83, 7.872, 9.295], [1.112, 4.947, 7.662], [1.286, 8.006, 6.014], [9.841, 1.785, 10.452], [10.368, 7.13, 19.628], [4.82, 10.1, 6.049], [6.773, 6.34, 7.447], [2.448, 4.804, 14.951], [9.987, 7.898, 9.901], [9.26, 3.594, 5.963], [5.319, 1.043, 6.539], [2.716, 3.033, 9.393], [4.327, 10.19, 15.271], [2.861, 1.595, 11.806], [9.29, 6.03, 7.645], [9.034, 8.709, 5.936], [0.013, 8.662, 5.286], [8.076, 6.075, 6.563], [2.578, 8.879, 5.626], [1.52, 6.485, 5.537], [8.101, 0.973, 6.039], [2.543, 7.099, 17.858], [3.524, 0.885, 14.486], [9.875, 7.906, 11.543], [6.632, 7.616, 11.149], [3.565, 8.89, 8.055], [4.25, 2.17, 6.143], [2.421, 2.846, 12.765], [4.199, 9.711, 17.986], [6.909, 5.31, 23.007], [7.549, 3.786, 19.811], [4.197, 5.547, 23.107], [6.078, 8.815, 18.533], [3.125, 1.709, 18.076], [5.886, 2.33, 18.062], [6.284, 10.046, 12.047], [4.314, 1.644, 23.147], [8.221, 0.195, 23.149], [7.117, 9.533, 14.596], [3.04, 4.644, 17.367], [9.751, 8.992, 19.308], [0.196, 3.098, 14.689], [6.979, 7.237, 22.321], [1.415, 3.503, 21.538], [5.276, 7.26, 23.54], [10.495, 3.427, 23.126], [8.006, 8.303, 18.47], [5.992, 4.654, 16.204], [9.701, 3.987, 16.516], [10.324, 8.619, 17.209], [7.38, 6.089, 15.664], [8.328, 1.285, 20.748], [9.082, 0.134, 18.159], [9.572, 9.017, 22.942], [0.27, 5.896, 16.57], [3.699, 5.739, 19.175], [0.007, 4.171, 18.529], [7.724, 1.432, 18.781], [8.038, 7.995, 23.714], [8.324, 6.12, 21.176], [9.188, 5.047, 22.701], [5.704, 1.894, 21.714], [1.895, 3.205, 18.182], [2.728, 2.053, 22.065], [4.908, 5.334, 21.292], [0.528, 2.227, 16.97], [2.343, 4.959, 22.544], [2.992, 10.436, 23.306], [8.496, 8.95, 21.232], [6.399, 3.815, 21.559], [8.159, 5.44, 17.636], [3.385, 9.577, 20.947], [9.435, 0.267, 15.253], [10.271, 6.707, 23.187], [4.187, 8.874, 22.776], [8.35, 9.499, 16.423], [4.72, 0.978, 17.15], [4.645, 3.594, 23.622], [5.505, 10.454, 23.267], [8.032, 3.234, 22.605], [5.408, 4.855, 18.82], [2.594, 7.016, 20.326], [9.263, 5.503, 19.424], [6.669, 0.003, 17.136], [9.399, 1.739, 22.484], [2.481, 4.097, 19.891], [0.22, 0.289, 23.094], [8.92, 7.595, 15.491], [5.29, 8.421, 14.884], [6.841, 0.054, 21.641], [2.86, 8.725, 19.158], [8.269, 2.828, 17.319], [2.89, 7.287, 23.002], [1.701, 0.157, 21.573], [1.286, 7.617, 15.164], [1.307, 6.764, 21.795], [5.812, 8.708, 21.374], [0.442, 1.776, 20.971], [0.024, 4.993, 21.103], [0.849, 8.733, 21.91], [1.175, 9.822, 19.563], [4.295, 7.961, 13.04], [0.062, 4.362, 12.4], [6.344, 6.708, 14.0], [2.245, 5.75, 12.499], [6.414, 0.033, 19.616], [3.884, 7.059, 15.506], [2.184, 7.604, 13.289], [4.162, 2.122, 15.385], [5.507, 6.817, 12.315], [6.668, 4.073, 17.9], [4.78, 7.483, 19.149], [2.404, 6.347, 16.179], [0.364, 1.406, 15.344], [4.554, 5.563, 11.413], [3.604, 2.162, 10.479], [1.474, 4.177, 13.465], [1.946, 0.704, 14.788], [7.819, 10.221, 13.001], [3.776, 0.776, 12.883], [8.846, 9.081, 12.108], [0.733, 8.149, 12.272], [4.162, 4.087, 15.728]]}, "structure_after_r2SCAN": {"cell_angstrom": [10.5, 10.5, 29.0], "elements": "O O O Si O O Si Si O O O O O O Si O O Si Si O O O Si O O Si Si Si Si O O O Si Si O O O O O O O O O Si O Si O O O O O O Si Si Si O Si O Si O Si O O Si O Si Si O O O O O O O Hf Hf O O O Hf O O O Hf O Hf Hf O O O O Hf O Hf O O Hf O Hf O Hf O O Hf O Hf O O O O O O Hf O O O O Hf Hf Hf O O O O O Hf O Hf O O O Hf Hf Hf O O Hf O Hf O O O O O O O O O O O Mg O Ti Ti O Ti Ti O O Ti O Ti O O O Mg", "tags": "0101010001001100011110011111000000101000011100110011001110000000111100112121111221111222211111112111122221221222211122112221111212112112212211211111111111111111111111", "positions_angstrom": [[1.491, 1.993, 8.908], [2.378, 4.32, 10.227], [9.067, 2.102, 5.403], [10.63, 7.049, 15.929], [9.126, 8.83, 7.56], [2.801, 7.066, 10.296], [10.117, 4.784, 8.284], [3.852, 3.66, 6.572], [1.049, 8.034, 7.627], [8.273, 1.359, 12.551], [8.272, 7.332, 5.56], [5.706, 0.946, 8.13], [7.345, 1.928, 10.044], [0.316, 10.164, 9.07], [5.2, 6.271, 7.186], [8.322, 10.027, 5.365], [3.523, 3.583, 8.132], [0.668, 0.98, 9.904], [3.039, 5.575, 11.0], [8.324, 3.804, 11.466], [6.567, 7.494, 16.382], [2.605, 4.09, 5.659], [10.39, 8.672, 8.563], [1.661, 0.618, 11.165], [9.213, 6.377, 11.812], [8.474, 2.203, 11.188], [6.272, 9.069, 10.667], [9.552, 4.865, 11.382], [1.323, 4.971, 6.034], [8.034, 4.657, 5.756], [4.728, 7.453, 6.18], [4.507, 6.543, 8.634], [7.152, 0.854, 8.881], [3.943, 8.838, 6.476], [4.721, 8.861, 10.235], [4.949, 4.838, 6.482], [10.098, 4.8, 9.86], [9.481, 3.463, 7.58], [6.614, 1.457, 5.684], [8.233, 0.871, 7.662], [0.058, 4.29, 5.294], [7.146, 9.851, 9.552], [8.828, 4.424, 14.864], [3.844, 7.869, 9.302], [1.112, 4.947, 7.662], [1.286, 8.006, 6.014], [9.887, 1.758, 10.506], [10.535, 6.702, 19.411], [4.82, 10.1, 6.049], [6.773, 6.34, 7.447], [2.648, 4.415, 14.835], [10.064, 7.831, 9.879], [9.26, 3.594, 5.963], [5.319, 1.043, 6.539], [2.741, 2.982, 9.373], [4.483, 9.821, 15.06], [2.977, 1.413, 11.677], [9.29, 6.03, 7.645], [9.034, 8.709, 5.936], [0.013, 8.662, 5.286], [8.076, 6.075, 6.563], [2.578, 8.879, 5.626], [1.52, 6.485, 5.537], [8.101, 0.973, 6.039], [2.746, 6.642, 17.702], [3.699, 0.543, 14.3], [9.977, 7.817, 11.516], [6.714, 7.527, 10.994], [3.565, 8.89, 8.055], [4.25, 2.17, 6.143], [2.561, 2.654, 12.646], [4.406, 9.268, 17.784], [7.136, 4.829, 22.829], [7.748, 3.253, 19.62], [4.424, 5.066, 22.929], [6.27, 8.398, 18.375], [3.309, 1.254, 17.894], [6.058, 1.936, 17.862], [6.392, 9.904, 12.052], [4.541, 1.164, 22.968], [8.448, -0.285, 22.971], [7.278, 9.2, 14.495], [3.298, 4.205, 17.206], [9.951, 8.586, 19.127], [0.35, 2.74, 14.478], [7.206, 6.757, 22.142], [1.642, 3.022, 21.359], [5.502, 6.779, 23.362], [10.722, 2.947, 22.948], [8.208, 7.937, 18.271], [6.205, 4.258, 16.001], [9.882, 3.592, 16.321], [10.531, 8.229, 17.047], [7.574, 5.712, 15.484], [8.563, 0.794, 20.573], [9.292, -0.244, 17.986], [9.798, 8.537, 22.764], [0.463, 5.506, 16.352], [3.937, 5.281, 19.012], [0.239, 3.753, 18.315], [7.91, 1.029, 18.619], [8.264, 7.515, 23.535], [8.551, 5.639, 20.998], [9.414, 4.566, 22.522], [5.931, 1.413, 21.535], [2.118, 2.781, 17.976], [2.955, 1.573, 21.886], [5.134, 4.853, 21.114], [0.74, 1.841, 16.728], [2.57, 4.479, 22.366], [3.219, 9.956, 23.128], [8.723, 8.47, 21.053], [6.626, 3.335, 21.38], [8.381, 5.02, 17.45], [3.61, 9.095, 20.765], [9.584, -0.084, 15.04], [10.497, 6.226, 23.008], [4.414, 8.393, 22.598], [8.537, 9.121, 16.271], [4.905, 0.559, 16.97], [4.871, 3.114, 23.443], [5.732, 9.974, 23.088], [8.259, 2.753, 22.427], [5.703, 4.532, 18.632], [2.794, 6.543, 20.141], [9.494, 5.054, 19.241], [6.86, -0.383, 16.985], [9.625, 1.258, 22.305], [2.704, 3.621, 19.704], [0.446, -0.191, 22.916], [9.119, 7.224, 15.319], [5.487, 8.062, 14.756], [7.068, -0.427, 21.462], [3.078, 8.268, 18.976], [8.458, 2.419, 17.114], [3.117, 6.807, 22.824], [1.928, -0.323, 21.395], [1.499, 7.267, 15.032], [1.534, 6.284, 21.617], [6.039, 8.228, 21.195], [0.666, 1.303, 20.793], [0.248, 4.52, 20.912], [1.076, 8.253, 21.731], [1.395, 9.364, 19.39], [4.501, 7.711, 12.905], [0.174, 4.264, 12.342], [6.534, 6.384, 13.83], [2.395, 5.598, 12.491], [6.599, -0.378, 19.449], [4.094, 6.69, 15.368], [2.33, 7.455, 13.182], [4.341, 1.747, 15.22], [5.692, 6.579, 12.154], [6.875, 3.648, 17.682], [4.968, 7.062, 18.986], [2.608, 5.959, 16.011], [0.53, 1.039, 15.109], [4.653, 5.384, 11.267], [3.676, 2.051, 10.362], [1.595, 3.948, 13.367], [2.119, 0.332, 14.571], [7.941, 10.085, 12.988], [3.918, 0.55, 12.69], [8.972, 9.026, 12.021], [0.836, 8.042, 12.251], [4.382, 3.696, 15.531]]}, "run_times": ["melt and quench of 2 cells with the learned potential PET-MAD, 64 runs (166 atoms): 2,293 to 5,733 s each on 4 vCPUs (AMD EPYC, Intel Xeon).", "r²SCAN relaxation, 127 runs (166 atoms): 90 to 1,188 s each on 16 vCPUs (AMD EPYC, Intel Xeon).", "HSE06 single point, 4 runs (166 atoms): 429 to 590 s each on 16 vCPUs (AMD EPYC)."]}